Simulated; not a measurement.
{"formula": "Ti", "space_group": "P6/mmm", "property": "phonon-limited electrical resistivity", "method": {"name": "An attempt at harmonic phonons and their coupling to each spin's electrons by linear response in PBEsol, without spin–orbit coupling", "program": "dft", "known_error": "It leaves out magnons and disorder of the spins, and in our tests it gave 0.24 to 0.79 times the measured resistivities of seven magnets that are ordered at 300 K, and Fe's current a polarisation of 21%, against 77% measured in a film (arXiv:2412.20531)."}, "notes": ["It's in PBEsol since the DFT code's linear response in r²SCAN doesn't take magnets."], "caution": "The crystal's structure or ground state is in some doubt; see the notes after the results.", "values": {"resistivity_300K_microohm_cm": null}, "structure": {"cell": {"a": 4.604, "c": 2.802}, "sites": [["Ti", "1a", 0, 0, 0], ["Ti", "2d", "1/3", "2/3", 0.5]], "relaxed_in": "r²SCAN", "starting_structure": "a calculated one from the Materials Project"}, "ground_state": {"method": "r²SCAN", "program": "dft", "energy_above_hull_meV_per_atom": 0, "magnetic_order": "ferrimagnetic", "kind_of_order_is_decided_in_this_method": false}, "notes_on_the_results": {"notes": ["No value is given. PBEsol loses its moments, so the response would be of another state than the ground state's. Either state may be the real one.", "The remaining notes are on the crystal's structure and ground state.", "The magnetic order is undecided, since the lowest states are too close to rank with confidence. DFT often gives a metal weak moments that the real one lacks, so this one's may not be real."]}, "run_times": {"this_property": ["PBEsol single point (3 atoms, 200 k-points, spin-polarised): 4 s on 4 vCPUs (AMD EPYC).", "PBEsol relaxation, 2 runs (3 atoms): 6 s (832 k-points, 5 steps) and 11 s (5,400 k-points, 4 steps) on 4 vCPUs (AMD EPYC).", "PBEsol relaxation (3 atoms, 5,400 k-points, spin-polarised, 2 steps): 5 s on 16 vCPUs (AMD EPYC).", "Together these used 2.7 vCPU-minutes."]}}